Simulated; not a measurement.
{"formula": "ScNi2Sn", "space_group": "Fm-3m", "property": "Raman spectrum", "method": {"name": "harmonic modes at Γ, from force constants by perturbation theory in r²SCAN", "program": "The DFT code, with our own scripts for the modes and their symmetries", "known_error": "In our tests on 8 metals, half of 23 measured Raman lines were met within 2.1%, but three were 13 to 15% off."}, "notes": ["The lines' areas aren't calculated.", "The k-points can move a metal's low modes far: in our tests a denser mesh raised one by half in one metal, and made a large imaginary one real in another.", "The values leave out spin–orbit coupling."], "caution": "Some of these results are doubtful; see the notes after them.", "structure": {"cell": {"a": 6.21}, "sites": [["Sc", "4a", 0, 0, 0], ["Ni", "8c", 0.25, 0.25, 0.25], ["Sn", "4b", 0.5, 0.5, 0.5]], "relaxed_in": "r²SCAN", "starting_structure": "a measured one from the Crystallography Open Database"}, "values": {"lines_allowed_by_symmetry": 1, "strongest_line_cm-1": 94, "strongest_line_percent_of_area": null, "strongest_line_efficiency_1e-9_per_cm_per_sr": null, "total_efficiency_1e-9_per_cm_per_sr": null, "lines": [{"frequency_cm-1": 94, "symmetry": "T2g", "kinetic_energy_and_motion": "Ni 100%"}], "optical_modes_by_where_symmetry_allows_them": {"Raman": "T2g", "infrared": "2T1u"}}, "ground_state": {"method": "r²SCAN", "program": "dft", "energy_above_hull_meV_per_atom": 5, "magnetic_order": "none"}, "notes_on_the_results": {"notes": ["In r²SCAN the crystal has no gap, so any laser would be in resonance.", "A separate calculation of its harmonic spectrum, by frozen waves, found no imaginary mode at its own wavevectors."]}, "run_times": {"this_property": ["r²SCAN DFPT Γ-point phonons with their ground state (4 atoms, 15×15×15 k-mesh): 2.4 min on 16 vCPUs (AMD EPYC)."]}}